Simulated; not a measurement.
{"fragment": "Al(CH3CH(CH2)CH3)3", "formula": "AlC12H27", "covered_by": "I*, 10 in the cell, or 5.5 a nm²", "abbreviations": {"CH3CH(CH2)CH3": "isobutyl, C4H9"}, "face": "θ-CuAl₂(001)", "about": "Part of a network of reactions for the thermal atomic layer deposition of CuAl2 on itself. The slab was cut from the crystal at rev-vdW-DF2's lattice (a = 6.044, c = 4.870 Å), and is 7.1 Å thick, with its lowest 55% of atoms held and Al outermost. In rev-vdW-DF2 it had the lowest surface energy of 29 endings of 9 low-index faces that aren't polar, each in its smallest cell, at chemical potentials midway between those of the film's equilibria with its two neighbouring solids. In rev-vdW-DF2's tests of this slab with Cl, CO and an adatom, a finer k-mesh than the energies' moved an energy of adsorption by up to 0.07 eV (5.8%), a wider cell (where the site was the same) by 0.02 eV (1.8%), and more held layers by 0.10 eV (8.0%), where the percentages are of those energies' mean size. The film is taken to be this form of the crystal, though it may grow in another, or be amorphous.", "method": "Plane-wave PAW DFT in our DFT code. rev-vdW-DF2 made the structures and vibrations, from starts that learned potentials proposed, and r²SCAN+rVV10, optB88-vdW and RPBE are single points on those structures. optB88-vdW is close kin to rev-vdW-DF2, so their agreement shows little. RPBE has no dispersion, so it binds large fragments too weakly, to the slab and to each other. A star marks what is adsorbed. Energies are electronic, with no zero-point energy unless they say so. PET-MAD ran with D3 dispersion. The slab is Al80Cu30, with its lowest 60 atoms held, in a cell of 1.83 nm² by 27.5 Å, with a dipole correction. Its k-mesh is 2×2 shifted for structures and 3×3 for energies, which are extrapolated from a Gaussian smearing of 0.2 eV. Each energy had a search for lower electronic states. rev-vdW-DF2's also tested for a magnet, and the other methods have spin only where it found one. In a bond or a structure the slab's atoms are marked (s) and the layer's (l), and z is from the slab's highest atom under the layer alone. Atoms count as bonded within 1.22 times the sum of their covalent radii plus 0.1 Å, and hollows of different stacking aren't told apart. Wavenumbers are with the slab held still, so by the reduced mass the stretch of a bond to one of its atoms is too low, by up to about half where that atom is much the lighter. The layer is held still too, so the stretch of a heavy atom's bond to one of its light atoms can be several times too low. The layer's copies are spectators, and whatever the equation names is added to them. Every structure has that same count, which stay whole on the slab but are arranged anew, and its energy is taken against the layer alone, as its own search arranged it, which needn't be the lowest way. What is added can squeeze the spectators into the rest of a small cell, which can cost more than on a wide face at this coverage. Only a metal atom that is added, bare or in a complex, may bond to spectators, and not if one of its ligands is their like. Any other bond to one counts as another species, and so as another step. Whether such a layer would form, or last at a process's temperature, isn't tested here.", "the_layer_alone_in_rev-vdW-DF2": {"copies_by_their_bonds": {"I to 2 Al": 7, "I to 1 Al": 3}}, "known_errors": ["Against 9 binding energies of H, O and small molecules on Ru, Rh and Ir, derived from measurements, the mean absolute error was 0.33 eV (29% of the mean size) in rev-vdW-DF2, 0.49 (43%) in r²SCAN+rVV10, 0.33 (29%) in optB88-vdW and 0.29 (25%) in RPBE. In rev-vdW-DF2, all of them were too strong. RPBE's error is mostly that of NH₃ and two alkanes, which it binds too weakly or not at all. In rev-vdW-DF2, 7 differences between them of over 0.2 eV (0.61 on average) were 25% off, and 100% had the right sign. So rev-vdW-DF2 missed our pass mark (0.2 eV and 25%, with differences under 50% off and 85% right in sign). Trends between faces are barely tested. No measured case had a halogen, a precursor or a large ligand, or was on Mo or a compound.", "In all 26 whole reactions that were checked against tabulated enthalpies (of metal halides, carbonyls and RuO₄), all four methods put the way from the gaseous precursor to the film too far uphill, by a mean 1.6 to 1.9 eV a molecule (47% to 57% of the mean size). Their spread doesn't show this error, and how it's shared among the steps is unknown.", "That check is of clean faces. Among spectators only two values were checked, water's binding among O on Ru and CO's barrier to burning among O on Rh (with 0.44 of a layer, against the measured 0.5), and the mean absolute error was 0.18 eV (20% of the mean size) in rev-vdW-DF2, 0.33 (37%) in r²SCAN+rVV10, 0.18 (21%) in optB88-vdW and 0.27 (30%) in RPBE. These are too few for a pass.", "A lower arrangement may exist. A fragment that is no step's reactant has seldom had such a start.", "Of 161 random states and tops on covered faces, a search twice as long from another seed found one lower by over 0.1 eV for 29 (18%), by 1.12 eV at most, and only a higher one for 25. It found one for 1 of the 2 that had none.", "In 14 random cases with no spin in the narrower cells, VASP's r²SCAN+rVV10 gave the saddles' heights over their two ends within 0.008 eV of this program's on average (1.0% of their mean size), and 0.04 eV at worst."], "search": "The learned potential PET-MAD relaxed 112 starts, and then 192 changes to the lowest. The starts brought the free molecule down onto the layer or into a hole in it, or took its poses from the clean face, so a lower form may lie behind a barrier. Some were set aside, as it broke up (12 starts). Another learned potential relaxed the lowest again. DFT relaxed 4 of the proposed structures.", "reaction": "Al(CH3CH(CH2)CH3)3(g) → Al(CH3CH(CH2)CH3)3*", "its_energy_eV": {"covered": {"rev-vdW-DF2": -0.83, "r²SCAN+rVV10": -0.89, "optB88-vdW": -1.13, "RPBE": 0.66, "range": "1.79 eV, 204% of their mean size (0.30 eV without RPBE)", "signs": "differ, but only by RPBE's"}, "clean": {"rev-vdW-DF2": -1.32, "r²SCAN+rVV10": -1.38, "optB88-vdW": -1.46, "RPBE": 0.31}}, "rise_from_the_clean_face_eV": {"rev-vdW-DF2": 0.49, "r²SCAN+rVV10": 0.5, "optB88-vdW": 0.33, "RPBE": 0.35, "range": "0.17 eV, 41% of their mean size (0.17 eV without RPBE)", "signs": "agree"}, "in_rev-vdW-DF2": {"bonded": "it lies clear of the slab; Al to a spectator's I", "bonded_on_the_clean_face": "Al to 2 Al; C to 1 Al", "bonds_to_the_slab_Å": "none, and the nearest contact is 4.10 Å", "own_bonds_Å": {"Al1–C2": 2.0, "C2–C5": 1.54, "C5–C7": 1.53, "C5–C11": 1.53, "Al1–C15": 2.0, "C15–C18": 1.54, "C18–C20": 1.53, "C18–C24": 1.53, "Al1–C28": 2.0, "C28–C31": 1.54, "C31–C33": 1.53, "C31–C37": 1.53}, "bader_charge_e": "not given, as its basins were doubtful", "work_function_eV": {"the_layer_alone": 4.75, "with_it": 4.93}, "wavenumbers_cm-1": "34 44 45 50 55 62 67 71 77 79 87 91 117 130 161 171 177 231 239 239 243 252 264 272 295 339 347 367 374 391 401 415 472 531 578 600 627 660 694 795 803 807 894 894 896 927 929 936 937 941 953 990 999 1005 1015 1037 1053 1140 1142 1152 1160 1162 1170 1186 1189 1192 1296 1297 1298 1304 1307 1320 1340 1341 1344 1357 1361 1363 1384 1387 1388 1427 1429 1430 1434 1435 1435 1445 1446 1448 1449 1451 1454 2849 2861 2863 2868 2880 2882 2912 2914 2915 2918 2920 2921 2924 2928 2929 2971 2972 2979 2980 2983 2987 2990 2993 2994 2995 2999 3002", "to_the_nearest_spectators_Å": ["Al1–I(l) 3.07", "H4–I(l) 3.04", "H30–I(l) 3.09"], "structure_Å": "Al1 0.00 0.00 5.18; C2 1.86 0.41 4.57; H3 2.03 -0.08 3.58; H4 1.88 1.50 4.35; C5 3.06 0.08 5.48; H6 2.89 0.52 6.47; C7 3.22 -1.43 5.66; H8 4.10 -1.67 6.28; H9 3.35 -1.93 4.69; H10 2.34 -1.89 6.15; C11 4.35 0.69 4.92; H12 5.23 0.45 5.56; H13 4.56 0.30 3.91; H14 4.27 1.78 4.85; C15 -1.13 1.34 6.14; H16 -1.29 0.86 7.13; H17 -2.13 1.33 5.68; C18 -0.68 2.80 6.36; H19 -1.45 3.30 6.98; C20 0.64 2.88 7.11; H21 1.47 2.45 6.52; H22 0.91 3.93 7.34; H23 0.60 2.34 8.07; C24 -0.61 3.57 5.04; H25 0.16 3.14 4.38; H26 -0.35 4.63 5.21; H27 -1.57 3.54 4.50; C28 -0.56 -1.90 5.45; H29 -0.62 -2.01 6.55; H30 0.29 -2.55 5.15; C31 -1.85 -2.47 4.84; H32 -1.79 -2.36 3.74; C33 -1.99 -3.96 5.16; H34 -1.13 -4.53 4.78; H35 -2.05 -4.12 6.25; H36 -2.90 -4.40 4.71; C37 -3.09 -1.71 5.32; H38 -4.02 -2.15 4.90; H39 -3.17 -1.74 6.41; H40 -3.07 -0.65 5.01; I(l) -1.17 0.60 2.40; I(l) 1.96 3.12 1.77; I(l) 1.05 -2.82 2.16"}, "notes": ["Al(CH3CH(CH2)CH3)3* is bound differently on the clean face (Al to 2 Al; C to 1 Al), so the two faces' values are of unlike states."], "doubts": ["Some of these results are doubtful; see the notes after them."], "notes_on_the_results": {"doubts": ["On PET-MAD 12 of 112 starts of Al(CH3CH(CH2)CH3)3* broke up, so it may split where it reaches the slab, as most of those starts put it in a ready hole in the layer. Its state is only the lowest that stayed whole.", "In rev-vdW-DF2 1 of 4 starts of Al(CH3CH(CH2)CH3)3* on the clean face didn't stay as they were. The lowest of those became Al(CH3CH(CH2)CH3)2* + CH3CH(CH2)CH3*, 0.08 eV above the given state, which may be short-lived."]}, "run_times": ["a search for a fragment's layers with the learned potential PET-MAD (130 atoms): 3,040 s on 16 vCPUs (AMD EPYC).", "anneals by molecular dynamics, and relaxations with a learned potential, and not DFT (120 atoms): 93 s on one shared H100.", "relaxations with a learned potential, and not DFT, 2 runs (120 to 160 atoms): 2 s each on one shared H100.", "rev-vdW-DF2 relaxation of a slab in our DFT code, 8 runs (120 to 160 atoms): 94 to 761 s each on 16 vCPUs (AMD EPYC, Intel Xeon).", "rev-vdW-DF2 single point on a slab in our DFT code, with a search for lower electronic states, 4 runs (120 to 160 atoms): 37 to 500 s each on 16 vCPUs (AMD EPYC, Intel Xeon).", "a search for a fragment's poses with the learned potential PET-MAD (150 atoms): 2,524 s on 16 vCPUs (AMD EPYC).", "a search for a fragment's poses among spectators with the learned potential PET-MAD (160 atoms): 2,775 s on 16 vCPUs (AMD EPYC).", "r²SCAN+rVV10 single point on a slab in our DFT code, with a search for lower electronic states, 2 runs (120 to 160 atoms): 228 to 532 s each on 16 vCPUs (AMD EPYC, Intel Xeon).", "optB88-vdW single point on a slab in our DFT code, with a search for lower electronic states, 2 runs (120 to 160 atoms): 92 to 321 s each on 16 vCPUs (AMD EPYC, Intel Xeon).", "RPBE single point on a slab in our DFT code, with a search for lower electronic states, 2 runs (120 to 160 atoms): 59 to 79 s each on 16 vCPUs (AMD EPYC).", "rev-vdW-DF2 force constants of an adsorbate by finite differences in our DFT code, 7 runs (160 atoms): 960 to 2,978 s each on 16 vCPUs (AMD EPYC, Intel Xeon)."]}